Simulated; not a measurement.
{"formula": "Fe2VO4", "space_group": "C2/m", "property": "relaxed structure and formation energy", "method": {"name": "r²SCAN+U (U = 2.5 eV on Fe and 1 eV on V)", "program": "dft", "known_error": "On oxides and halides with a U in our tests, it missed measured formation enthalpies by 0.03 eV per atom and volumes by 1% on average. Its competing phases and elements may have used any of our builds. Put on one zero, their energies agreed within 0.13 meV per atom in nine of ten, but about one magnetic run in fifty ended in another state."}, "notes": ["A learned potential took the relaxation's first steps, and DFT finished it. No distortion of lower symmetry was looked for, except any that an order of spins or orbitals brings, so the crystal may be unstable against one.", "The hull is built from a list of measured and predicted phases of these elements, in the same method. Most of those were relaxed by a learned potential and then loosely by DFT, which in a few left the potential's cell as it was.", "The energies of the metals with a U, and of O₂, F₂ and Cl₂, each have a shift that is fitted to measured formation enthalpies.", "A label such as Fe1 counts that element's sites, in the structure's order.", "The formation energy is relative to Fe's fitted energy, V's fitted energy and O₂'s fitted energy.", "In our tests on oxides, the gap in r²SCAN with a U missed measured ones by 0.5 eV on average, and was about as often too wide as too narrow.", "r²SCAN+U can choose the wrong magnetic order, or give one to a crystal that really has none.", "With a U, an order of the d orbitals can distort a crystal far more than it really does."], "caution": "Some of these results are doubtful; see the notes after them.", "structure": {"cell": {"a": 10.374, "b": 5.963, "c": 5.896, "beta": 124.36}, "sites": [["Fe", "2a", 0, 0, 0], ["Fe", "2c", 0, 0, 0.5], ["Fe", "4i", 0.3829, 0, 0.6314], ["V", "4e", 0.25, 0.25, 0], ["O", "4i", 0.2514, 0, 0.2387], ["O", "4i", 0.252, 0, 0.7732], ["O", "8j", 0.0146, 0.246, 0.7644]], "relaxed_in": "r²SCAN+U (U = 2.5 eV on Fe and 1 eV on V)", "before_relaxation": {"source": "a calculated one from the Materials Project", "space_group": "Imma", "cell": {"a": 6.036, "b": 6.12, "c": 8.603}, "sites": [["Fe", "4c", 0.25, 0.25, 0.25], ["Fe", "4e", 0, 0.25, 0.6296], ["V", "4a", 0, 0, 0], ["O", "8h", 0, 0.0036, 0.2366], ["O", "8i", 0.2364, 0.25, 0.9985]]}}, "values": {"formation_energy_eV_per_atom": -1.942, "energy_above_hull_meV_per_atom": 7, "band_gap_eV": 0.76, "gap_is_direct": false, "least_direct_gap_eV": 1.09, "density_g_per_cm3": 5.0, "volume_Å3_per_atom": 10.75, "magnetic_order": "ferrimagnetic", "kind_of_order_is_decided_in_this_method": true, "net_moment_μB_per_formula_unit": 1.0, "dimensions_of_bonding": 3, "is_polar": false, "nearest_neighbours_Å": {"Fe–O": 1.89, "V–O": 2.01}, "neighbours": {"Fe1 and Fe2": "6 O at 2.08 to 2.16 Å [FeO₆ octahedron, angles 84 to 96°]", "Fe3": "4 O (2 at 1.89, 1 at 1.91 and 1 at 1.96 Å) [FeO₄ tetrahedron]", "V": "6 O (2 at 2.01, 2 at 2.02 and 2 at 2.04 Å) [VO₆ octahedron, angles 85 to 95°]", "O1": "2 Fe at 1.91 and 2.15 Å and 2 V at 2.04 Å", "O2": "2 Fe at 1.96 and 2.16 Å and 2 V at 2.01 Å", "O3": "3 Fe (1 at 1.89 and 2 at 2.08 Å) and 1 V at 2.02 Å"}, "shortest_distances_of_other_pairs_Å": {"Fe–Fe": 2.95, "V–V": 2.98, "Fe–V": 2.99}, "lowest_mixture_of_other_formulas": [{"formula": "Fe3O4", "space_group": "Imma", "share_of_atoms": 0.5, "formation_energy_eV_per_atom": -1.65, "structure_is_from": "the Materials Project"}, {"formula": "FeV2O4", "space_group": "Fddd", "share_of_atoms": 0.5, "formation_energy_eV_per_atom": -2.248}], "energy_above_that_mixture_meV_per_atom": 7}, "measured": ["Measured on Fe2VO4 (spinel, Fd-3m): saturation moment per atom 0.103 μB.", "Measured on Fe2VO4 (spinel, Fd-3m): saturation moment per atom 0.109 μB (4 K)."], "notes_on_the_results": {"notes": ["The crystal's structure is within 0.1 Å of space group Imma.", "The crystal's relaxation began in space group Imma with 14 atoms in the primitive cell, and didn't keep that symmetry.", "Through their 6 O, Fe1 and Fe2 each share edges with 2 Fe and 4 V, and corners with 6 Fe (Fe–O–Fe 121 to 124°). Through its 4 O, Fe3 shares corners with 6 Fe (Fe–O–Fe 121 to 124°) and 6 V. Through its 6 O, V shares edges with 4 Fe and 2 V, and corners with 6 Fe.", "Another structure of this formula, one built by analogy with a form of MnFe₂O₄, in space group Fd-3m, lies 55 meV per atom above the crystal.", "Occupations of the d shells' natural orbitals, out of 1 for each spin, with U = 2.5 eV on Fe and 1 eV on V: Fe2, majority 1.00 × 2, 0.99, 0.98 × 2 and minority 0.98, 0.14, 0.11, 0.04 × 2; Fe1, majority 1.00 × 2, 0.99, 0.98 × 2 and minority 0.98, 0.14, 0.11, 0.04 × 2; Fe3, majority 1.00 × 2, 0.99 × 3 and minority 0.24, 0.23, 0.20, 0.13, 0.12; V, majority 0.96, 0.95, 0.26, 0.24, 0.15 and minority 0.23, 0.22, 0.11, 0.09, 0.08.", "The electrons with a U may settle in several states, and this is the lowest that a search found in this cell. The orbitals with a U have less symmetry than the starting structure, and the atoms were free to follow.", "The band gap runs from the top of the valence bands at the zone-boundary point k = (1, 0, 0) in the minority spin to the bottom of the conduction bands at a point near k = (0.23, 0, 0.37) in the other. The least direct gap within one spin lies at the zone-boundary point k = (0.5, 0.5, −0.5). Here k is in the reciprocal axes of the conventional cell."]}, "run_times": {"relaxation_and_ground_state": ["The learned potential PET-OMat, first guess at the structure, which DFT may not use (14 atoms): 11 s on 4 vCPUs (AMD EPYC).", "r²SCAN+U single point, 21 runs (14 atoms): from 10 s (48 k-points, spin-polarised, light settings) to 2.2 min (5×5×5 k-mesh, spin-polarised, light settings) on 4 vCPUs (AMD EPYC), summing to 12 min.", "r²SCAN+U single point, 11 runs (spin-polarised): from 15 s (14 atoms, 5×5×5 k-mesh, light settings) to 72 s (28 atoms, 64 k-points, light settings) on 16 vCPUs (AMD EPYC), summing to 5.4 min.", "r²SCAN+U search for the lowest filling of the orbitals, 3 runs (14 atoms, 16 k-points, spin-polarised, light settings): 16 s to 13 min each on 4 vCPUs (AMD EPYC), summing to 23 min.", "r²SCAN+U relaxation, 6 runs (14 atoms, spin-polarised): from 21 s (5×5×5 k-mesh, 2 steps) to 39 s (5×5×5 k-mesh, 5 steps) on 16 vCPUs (AMD EPYC), summing to 2.9 min.", "r²SCAN+U single point with band energies, 3 runs (14 atoms, 245 k-points, spin-polarised): from 15 s (bands at 49 k-points) to 31 s (bands at 242 k-points) on 16 vCPUs (AMD EPYC), summing to 65 s.", "Together these used 4.9 vCPU-hours."]}}